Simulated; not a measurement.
{"material": "amorphous Al₆₀Ta₄₀ oxide", "nominal_atomic_percent": {"Al": 20.69, "O": 65.52, "Ta": 13.79}, "how_its_cells_were_made": "The learned potential PET-MAD-S 1.6 cooled 6 melts of about 99 atoms (starting temperature 4000 to 4300 K) at 89 to 95 K/ps, with its pressure corrected to DFT's, to 45% of their starting temperature, and then to 300 K in a few ps. VASP, in r²SCAN+rVV10 without spin, then relaxed each glass's atoms and volume at 0 K. Springs kept the hot anions from pairing. So fast a quench leaves more disorder than a real glass has, and the composition may really crystallise or unmix.", "cells": 6, "density": {"method": "The volume that VASP's r²SCAN+rVV10 gave after the learned potential's quench.", "known_error": "It was 4% from the measured density (root mean square) in 45 oxide glasses and dense films.", "g_per_cm3": 5.4}, "thermal_conductivity": {"method": "Calculated by the harmonic theory of Allen and Feldman, in r²SCAN+rVV10 without spin, by our plane-wave PAW DFT code. That relaxed each cell's atoms again at its volume, to 0.003 eV/Å, and found its force constants by perturbation theory, at 500 eV and Γ. They were interpolated to 4×4×4 wavevectors, with the long-ranged forces of the Born charges. A mode's diffusivity sums its couplings to the others by the heat flux, and we gave that sum's delta function a Gaussian's standard deviation of 1.3 to 1.4 meV, which is four spacings of the lower half of the modes. The modes have Bose–Einstein statistics, and the structure is frozen at every temperature. Anharmonicity, the long free paths of sound waves, any electrons' heat and a film's interfaces are left out.", "known_error": "It usually reads low, and it failed its check on films. For about 55 bulk oxide glasses at room temperature, it gave a median 0.8 of the measured value, and 0.65 to 1.1 for eight in ten. About a quarter of those were measured as diffusivities, which we multiplied by our own heat capacities. For 19 oxide and nitride films the median was 0.8 too, but that range was 0.5 to 1.6, and it predicted the changes between one laboratory's films no better than assuming none. In–Zn and In–Ga–Zn oxides read 0.45 to 0.75, and no oxide of Hf or Zr could be checked. Other temperatures are nearly unchecked, and the cold values can be much lower still, as Si₃N₄'s was at 100 K.", "numerical_tests": "In tests on three to fourteen oxide cells each, other k-points, a higher cutoff or HSE06 moved the value at 300 K by under 2%. Twice the atoms moved Al₂O₃'s by 2%, and SiO₂'s by −1 ± 8%. VASP's force constants, with our own sum, agreed within 3% in two cells.", "cautions": ["Some of these results are doubtful; see the notes after them."], "at_300_k_w_per_m_k": 0.808, "its_standard_error_over_the_cells": 0.02, "by_cell_at_300_k_w_per_m_k": {"1": 0.78, "2": 0.846, "3": 0.845, "4": 0.762, "5": 0.84, "6": 0.777}, "thermal_diffusivity_at_300_k_mm2_per_s": 0.36, "by_temperature_w_per_m_k": {"100 K": 0.365, "150 K": 0.527, "200 K": 0.649, "250 K": 0.74, "300 K": 0.808, "400 K": 0.899, "500 K": 0.952, "600 K": 0.986}, "notes_on_the_results": {"cautions": ["In cell 4, some interpolated modes away from Γ are imaginary, and are left out."]}}, "minimum_thermal_conductivity": {"method": "Cahill and Pohl's formula, for comparison, with the speeds of sound from Voigt's averages of VASP's r²SCAN+rVV10 elastic constants. For those a learned potential proposed how the ions follow a strain.", "known_error": "For about 75 oxides and nitrides, the value at 300 K was a median 1.0 times the measured one, and 0.7 to 1.6 for eight in ten. Such cells' Young's moduli average about a fifth under the measured ones, so the speeds are probably a tenth low.", "longitudinal_and_transverse_speeds_km_per_s": [5.11, 2.82], "at_300_k_w_per_m_k": 0.98, "at_high_temperature_w_per_m_k": 1.1}, "thermodynamics": {"method": "Our harmonic sums over the same r²SCAN+rVV10 modes of our DFT code, at constant volume.", "known_error": "They weren't checked against measurements. They leave out anharmonicity, expansion, the glass transition and the configurational entropy.", "heat_capacity_j_per_g_k": {"100 K": 0.153, "150 K": 0.24, "200 K": 0.313, "250 K": 0.371, "300 K": 0.416, "400 K": 0.479, "500 K": 0.516, "600 K": 0.54}, "vibrational_entropy_at_300_k_j_per_k_and_mole_of_atoms": 16.7, "zero_point_energy_mev_per_atom": 82.2}, "vibrations": {"method": "Our sums over the same harmonic r²SCAN+rVV10 modes and Allen–Feldman diffusivities of our DFT code, with the cells pooled. A participation ratio is 1 where all atoms share a mode's energy equally.", "known_error": "They weren't checked against measurements. In four cells of various glasses, VASP's wavenumbers agreed within about 5 cm⁻¹ (root mean square). So small a cell describes the lowest band poorly, and overstates a localised mode's participation ratio.", "columns": ["per cent of the modes", "their mean diffusivity in mm²/s", "per cent of the conductivity at 300 K", "their mean participation ratio at Γ", "per cent of the infrared intensity at Γ, by the Born charges of every cell"], "by_wavenumber_per_cm": {"0 to 100": [7.1, 0.58, 16.6, 0.18, 0.4], "100 to 200": [13.7, 0.406, 21.4, 0.35, 2.4], "200 to 300": [15.3, 0.408, 22.4, 0.43, 7.5], "300 to 400": [13.9, 0.353, 15.9, 0.42, 9.6], "400 to 500": [11.4, 0.269, 8.6, 0.34, 10.4], "500 to 600": [10.7, 0.215, 5.4, 0.28, 15.1], "600 to 700": [8.7, 0.231, 3.8, 0.25, 22.9], "700 to 800": [7.1, 0.273, 3.0, 0.23, 15.5], "800 to 900": [6.2, 0.261, 1.9, 0.2, 8.9], "900 to 1000": [4.3, 0.215, 0.9, 0.12, 5.3], "1000 to 1100": [1.6, 0.138, 0.2, 0.06, 2.0]}}, "dielectric_response": {"method": "Perturbation theory in r²SCAN+rVV10 by our DFT code, on a shifted 2×2×2 mesh, with the ions' part from the harmonic modes at Γ. One soft mode can dominate that part in a cell, so these are medians over every cell.", "known_error": "These weren't themselves checked against measurements. In 356 oxide cells both constants were a median 2% above those of a method in VASP, whose static constant erred by about 25% against measured oxides. That one was 1.6 to 1.8 times too high for five of nine films with much La or Zr, and only 0.4 to 0.6 of the four highest measured constants, those of Nb₂O₅, SrTa₂O₆, LaLuO₃ and a bismuth borate.", "electronic_dielectric_constant": 3.41, "static_dielectric_constant": 11.6, "mean_born_charges_e": {"Al": 3.0, "O": -2.08, "Ta": 5.35}}, "run_times": ["r²SCAN+rVV10 relaxation, perturbation theory with a field and Allen–Feldman sums in our DFT code, 6 runs (98 to 99 atoms): 368 to 446 s each on 16 vCPUs (AMD EPYC)."]}